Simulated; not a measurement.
{"material": "amorphous SiO₂/largely crystalline HfO₂ with an oxide layer of 75% Dy and 25% La", "family": "dipole layers between amorphous silica and largely crystalline hafnia", "design": {"dopant": "La", "codopant": "Dy", "share": 75}, "added_cations_1e14_per_cm2": {"Dy": 5.44, "La": 1.81}, "method": "Learned potentials made this structure. NEP89 quenched the two films, and PET-MAD relaxed them, and then, with every mass set to 25 u, melted the middle of the stack at 5000 K, held it at 3200 K for 4.5 ps, cooled it to 1400 K in 9 ps and then to 100 K, and relaxed it. r²SCAN in our DFT code at 500 eV (PAW, Γ point, dipole correction) then relaxed it for up to 12 steps, towards 0.12 eV/Å. Atoms tagged 0 stayed where the potentials put them, and those tagged 2 moved as one body. The undoped stacks' and crystalline oxides' values were calculated beforehand in our DFT code, with the same PAW files. A threshold shift is the vacuum step of a blank, which is the same stack with a layer of HfO₂, less this stack's. The learned potential is poor for open 4f shells, so it melted Y in place of Dy, and only the DFT relaxation tells the two apart. There Dy is trivalent, with its 4f electrons held in the core, so their levels are left out of the gap.", "check_against_measurements": "This method missed its check: for six elements, differences between mean shifts were 0.32 V off, where 0.25 was allowed and predicting no change gives 0.44. That supports a large change's direction, and not its size. The other quantities are unchecked. Measured with Dy alone, in other stacks: about −0.25 V from a 1 nm cap, of which an unknown share reached the interface (Van Elshocht et al., Journal of Vacuum Science and Technology B 27, 209, 2009).", "limits": "There is no silicon channel, gate metal or fixed charge, and the layer was put at the interface by hand. The potentials have no explicit long-range electrostatics. PET-MAD's energies favour large dipoles more than r²SCAN's do, so it probably exaggerates differences between layers. The slab's free faces can set its gap. The melt's height is fixed by an assumed volume for each oxide, which the added thickness mostly repeats.", "note": "This is one small glass. Its step scatters from glass to glass by 0.6 to 1.2 V, depending on the layer, so only the mean of many is a prediction. A state's shares are as our DFT code divides it among the atoms, and another division would give other shares.", "caution": "Some of these results are doubtful; see the notes after them.", "zero_of_the_shifts": "The blank only adds HfO₂ to HfO₂, which should shift nothing, yet its vacuum step lies 0.26 ± 0.05 V from that of the stack with no layer, for an unknown cause. So the zero of these shifts is unsure by about that much, and those from the blank were mostly more negative than the measured ones.", "threshold_shift_of_all_cells_V": {"mean": -0.403, "standard_error": 0.076, "cells": 128, "mean_from_the_stack_with_no_layer": -0.138}, "r2SCAN": {"vacuum_step_hafnia_less_silica_eV": -1.226, "slab_gap_eV": 4.103, "highest_filled_state_shares": {"O": 0.96, "Si": 0.0, "Hf": 0.04, "La": 0.0, "Dy": 0.0}, "lowest_empty_state_shares": {"O": 0.47, "Si": 0.0, "Hf": 0.51, "La": 0.01, "Dy": 0.01}, "threshold_shift_V": -0.414, "largest_force_left_eV_per_angstrom": 0.071, "dopants": {"Dy": {"effective_coordination_number": 4.85, "oxygen_bond_angstrom": 2.241, "share_of_its_oxygens_on_Si": 0.36, "share_of_its_oxygens_on_Hf": 0.64}, "La": {"effective_coordination_number": 5.05, "oxygen_bond_angstrom": 2.466, "share_of_its_oxygens_on_Si": 0.23, "share_of_its_oxygens_on_Hf": 0.77}}, "Si_O_Si_bridges": 43, "oxygens_on_one_Si": 10, "O_O_bonds": 0}, "HSE06_on_that_structure": {"vacuum_step_hafnia_less_silica_eV": -1.341, "slab_gap_eV": 5.112}, "structure_from_the_learned_potentials": {"cell_angstrom": [10.5, 10.5, 29.0], "elements": "O O Si O Si O Si O O O O Si O Si O O Si O O O O O O Si O O O O Si O O O Si Si Si O O Si O O Si O Si O O Si Si O O Si O Si Si O Si Si O O O O O O O O O O O Si O O Si Si O O Hf Hf O O O Hf Hf O O O O Hf Hf O Hf O Hf Hf O O O O O O O Hf Hf O O O O O O O O O Hf Hf O O O Hf Hf O O Hf O Hf O O O O Hf O Hf Hf O Hf Hf O O O O O Hf O Hf O O O La O O Dy Dy O O La O O O O O Dy Dy Dy Dy O O O", "tags": "00001100111011010101000000110000100001011011001110101111010001100100101011122122111212212221211121221111211112211212122221222111222112221212122111111111111111111111", "positions_angstrom": [[2.664, 7.051, 7.369], [5.564, 3.476, 7.84], [6.219, 0.589, 6.87], [2.446, 10.055, 8.78], [1.154, 2.846, 11.511], [5.976, 0.684, 10.292], [6.163, 3.412, 6.34], [1.375, 8.033, 5.336], [0.024, 1.706, 11.753], [6.568, 6.898, 9.942], [2.812, 8.566, 11.808], [8.824, 4.387, 7.158], [5.406, 6.484, 12.117], [3.975, 2.396, 13.055], [7.292, 1.156, 7.982], [2.224, 6.037, 11.621], [5.41, 6.345, 5.846], [3.838, 7.079, 9.764], [6.736, 7.254, 5.537], [0.306, 10.089, 10.099], [0.376, 8.959, 7.587], [8.032, 5.595, 7.838], [9.531, 3.603, 8.398], [0.558, 3.048, 8.42], [3.46, 4.846, 8.418], [6.916, 9.828, 6.136], [5.155, 3.538, 12.814], [7.369, 2.911, 10.171], [0.179, 8.973, 5.989], [4.008, 6.889, 5.152], [3.392, 2.081, 8.44], [5.607, 4.732, 5.522], [8.827, 6.41, 11.62], [7.649, 8.38, 6.328], [3.836, 6.4, 8.296], [9.908, 4.815, 6.017], [5.872, 1.86, 5.873], [9.873, 0.294, 11.189], [5.21, 6.528, 7.445], [1.368, 7.785, 9.74], [1.013, 5.667, 12.65], [7.77, 8.082, 7.938], [6.328, 7.636, 11.491], [9.081, 6.636, 9.992], [9.162, 8.438, 5.69], [3.307, 0.58, 7.818], [7.891, 6.817, 8.909], [6.808, 5.109, 14.66], [8.129, 4.998, 11.972], [0.934, 4.253, 5.912], [2.603, 2.505, 12.151], [4.21, 3.451, 8.704], [7.316, 1.41, 9.633], [4.478, 0.806, 12.623], [1.092, 9.209, 9.019], [5.915, 0.295, 11.857], [0.987, 2.714, 5.29], [4.515, 3.49, 10.25], [1.383, 4.032, 7.441], [1.86, 5.415, 5.278], [4.829, 0.07, 7.566], [1.176, 3.082, 9.905], [8.54, 0.576, 10.328], [2.594, 0.757, 6.363], [7.766, 3.491, 6.358], [1.355, 5.89, 14.192], [0.278, 0.039, 5.483], [2.464, 6.873, 5.749], [5.723, 9.128, 11.848], [0.528, 1.597, 7.672], [2.563, 7.394, 10.76], [1.073, 1.298, 6.142], [4.071, 6.603, 18.326], [9.224, 1.341, 14.803], [8.126, 8.644, 16.862], [2.474, 8.619, 23.427], [1.004, 8.622, 22.034], [9.302, 8.296, 15.098], [8.975, 8.63, 21.826], [2.476, 1.617, 23.427], [8.315, 1.333, 16.728], [1.498, 2.573, 17.198], [9.724, 10.299, 16.788], [1.329, 10.37, 23.848], [9.508, 4.8, 16.594], [2.476, 5.115, 23.425], [10.392, 3.368, 22.311], [1.635, 7.731, 16.768], [7.729, 5.12, 23.411], [3.774, 6.868, 23.797], [5.138, 6.869, 22.321], [0.144, 3.733, 17.983], [3.772, 10.368, 23.802], [1.173, 5.502, 18.302], [10.092, 6.928, 20.266], [5.587, 4.315, 17.333], [8.975, 1.619, 21.829], [4.233, 7.817, 14.707], [1.007, 5.118, 22.028], [5.136, 10.369, 22.324], [2.084, 4.913, 20.109], [7.252, 8.995, 18.686], [4.19, 9.004, 17.589], [3.62, 5.358, 15.831], [3.721, 8.623, 21.841], [7.029, 0.962, 12.778], [7.187, 6.877, 16.857], [3.489, 4.058, 19.066], [1.599, 10.049, 14.791], [6.251, 8.62, 22.028], [5.14, 3.368, 22.321], [3.548, 7.221, 16.504], [7.472, 2.894, 15.853], [6.253, 1.617, 22.035], [0.462, 3.634, 20.04], [10.394, 6.869, 22.31], [3.836, 8.284, 19.631], [9.026, 6.872, 23.779], [6.583, 10.367, 23.846], [7.728, 8.62, 23.413], [8.979, 5.121, 21.826], [7.588, 2.881, 19.77], [1.328, 3.369, 23.848], [9.024, 10.372, 23.79], [3.725, 1.616, 21.841], [4.916, 10.015, 20.01], [5.587, 10.478, 18.16], [2.324, 6.89, 20.234], [7.73, 1.618, 23.417], [10.39, 10.372, 22.314], [3.773, 3.365, 23.797], [5.276, 5.065, 19.134], [7.365, 4.88, 16.525], [6.253, 5.12, 22.027], [6.584, 3.373, 23.842], [1.331, 6.866, 23.842], [5.546, 6.899, 20.223], [9.023, 3.371, 23.782], [0.848, 7.504, 18.838], [3.725, 5.115, 21.841], [10.103, 10.07, 14.511], [1.007, 1.62, 22.032], [6.585, 6.871, 23.841], [7.517, 4.814, 19.036], [7.897, 2.919, 13.517], [9.107, 2.497, 18.304], [7.842, 7.648, 12.061], [7.954, 7.251, 19.742], [3.385, 9.442, 13.545], [3.653, 2.449, 14.629], [9.783, 9.947, 12.561], [2.021, 0.097, 17.198], [6.953, 10.34, 16.468], [4.105, 1.171, 17.437], [0.574, 4.131, 12.318], [6.886, 1.529, 18.559], [10.232, 6.624, 12.366], [4.838, 5.573, 14.005], [0.037, 6.586, 15.731], [3.656, 3.248, 16.723], [6.165, 4.53, 10.881], [9.568, 7.623, 17.871], [5.728, 3.385, 20.252], [1.957, 9.187, 19.102]]}, "structure_after_r2SCAN": {"cell_angstrom": [10.5, 10.5, 29.0], "elements": "O O Si O Si O Si O O O O Si O Si O O Si O O O O O O Si O O O O Si O O O Si Si Si O O Si O O Si O Si O O Si Si O O Si O Si Si O Si Si O O O O O O O O O O O Si O O Si Si O O Hf Hf O O O Hf Hf O O O O Hf Hf O Hf O Hf Hf O O O O O O O Hf Hf O O O O O O O O O Hf Hf O O O Hf Hf O O Hf O Hf O O O O Hf O Hf Hf O Hf Hf O O O O O Hf O Hf O O O La O O Dy Dy O O La O O O O O Dy Dy Dy Dy O O O", "tags": "00001100111011010101000000110000100001011011001110101111010001100100101011122122111212212221211121221111211112211212122221222111222112221212122111111111111111111111", "positions_angstrom": [[2.664, 7.051, 7.369], [5.564, 3.476, 7.84], [6.219, 0.589, 6.87], [2.446, 10.055, 8.78], [1.153, 2.698, 11.492], [6.009, 0.465, 10.211], [6.163, 3.412, 6.34], [1.375, 8.033, 5.336], [-0.057, 1.613, 11.726], [6.612, 6.808, 9.912], [2.776, 8.37, 11.853], [8.824, 4.387, 7.158], [5.464, 6.269, 12.043], [4.014, 2.161, 12.925], [7.292, 1.156, 7.982], [2.203, 5.851, 11.401], [5.41, 6.345, 5.846], [3.875, 7.09, 9.748], [6.736, 7.254, 5.537], [0.391, 10.062, 10.081], [0.376, 8.959, 7.587], [8.032, 5.595, 7.838], [9.531, 3.603, 8.398], [0.558, 3.048, 8.42], [3.46, 4.846, 8.418], [6.916, 9.828, 6.136], [5.194, 3.308, 12.721], [7.438, 2.682, 10.296], [0.179, 8.973, 5.989], [4.008, 6.889, 5.152], [3.392, 2.081, 8.44], [5.607, 4.732, 5.522], [8.899, 6.305, 11.572], [7.649, 8.38, 6.328], [3.836, 6.4, 8.296], [9.908, 4.815, 6.017], [5.872, 1.86, 5.873], [9.891, 0.146, 11.157], [5.21, 6.528, 7.445], [1.387, 7.736, 9.691], [1.106, 5.526, 12.55], [7.77, 8.082, 7.938], [6.366, 7.457, 11.474], [9.141, 6.663, 9.963], [9.162, 8.438, 5.69], [3.307, 0.58, 7.818], [7.932, 6.816, 8.9], [7.079, 4.857, 14.513], [8.244, 4.86, 11.818], [0.934, 4.253, 5.912], [2.608, 2.297, 12.068], [4.21, 3.451, 8.704], [7.35, 1.233, 9.634], [4.513, 0.599, 12.459], [1.128, 9.169, 8.997], [5.951, 0.088, 11.777], [0.987, 2.714, 5.29], [4.518, 3.455, 10.242], [1.383, 4.032, 7.441], [1.86, 5.415, 5.278], [4.829, 0.07, 7.566], [1.16, 3.014, 9.905], [8.562, 0.343, 10.264], [2.594, 0.757, 6.363], [7.766, 3.491, 6.358], [1.578, 5.78, 14.047], [0.278, 0.039, 5.483], [2.464, 6.873, 5.749], [5.724, 8.929, 11.832], [0.528, 1.597, 7.672], [2.558, 7.288, 10.712], [1.073, 1.298, 6.142], [4.251, 6.166, 18.092], [9.426, 1.02, 14.642], [8.288, 8.285, 16.67], [2.698, 8.105, 23.165], [1.228, 8.108, 21.771], [9.451, 7.932, 14.924], [9.199, 8.116, 21.564], [2.7, 1.103, 23.164], [8.427, 0.957, 16.495], [1.677, 2.145, 16.982], [9.83, 9.922, 16.586], [1.552, 9.856, 23.586], [9.708, 4.396, 16.357], [2.699, 4.601, 23.162], [10.616, 2.854, 22.049], [1.786, 7.363, 16.625], [7.953, 4.607, 23.149], [3.997, 6.354, 23.535], [5.362, 6.356, 22.059], [0.33, 3.304, 17.742], [3.996, 9.854, 23.54], [1.358, 5.068, 18.059], [10.282, 6.39, 20.011], [5.762, 3.918, 17.082], [9.199, 1.106, 21.567], [4.435, 7.489, 14.588], [1.231, 4.604, 21.766], [5.36, 9.855, 22.062], [2.28, 4.452, 19.854], [7.469, 8.645, 18.496], [4.372, 8.581, 17.4], [3.768, 4.964, 15.632], [3.945, 8.109, 21.579], [7.09, 0.714, 12.687], [7.456, 6.444, 16.902], [3.687, 3.608, 18.82], [1.773, 9.702, 14.706], [6.474, 8.107, 21.766], [5.363, 2.854, 22.059], [3.67, 6.816, 16.308], [7.62, 2.527, 15.608], [6.477, 1.104, 21.772], [0.679, 3.144, 19.776], [10.618, 6.356, 22.048], [4.047, 7.828, 19.414], [9.25, 6.359, 23.517], [6.806, 9.853, 23.584], [7.952, 8.107, 23.151], [9.202, 4.607, 21.564], [7.788, 2.416, 19.544], [1.552, 2.856, 23.586], [9.248, 9.858, 23.527], [3.948, 1.102, 21.578], [5.136, 9.555, 19.802], [5.76, 10.054, 17.948], [2.539, 6.415, 20.013], [7.954, 1.104, 23.155], [10.614, 9.858, 22.052], [3.997, 2.851, 23.535], [5.471, 4.609, 18.899], [7.585, 4.465, 16.358], [6.477, 4.607, 21.765], [6.807, 2.859, 23.58], [1.555, 6.353, 23.58], [5.765, 6.423, 19.965], [9.247, 2.857, 23.52], [1.05, 7.075, 18.658], [3.948, 4.601, 21.578], [10.285, 9.726, 14.411], [1.23, 1.106, 21.77], [6.808, 6.357, 23.578], [7.71, 4.336, 18.798], [8.164, 2.628, 13.283], [9.269, 2.089, 18.051], [7.866, 7.48, 12.077], [8.153, 6.772, 19.387], [3.593, 9.187, 13.512], [3.718, 2.061, 14.493], [9.861, 9.733, 12.472], [2.216, -0.295, 17.089], [7.077, 9.925, 16.23], [4.29, 0.764, 17.242], [0.623, 3.976, 12.345], [7.059, 1.109, 18.309], [10.3, 6.474, 12.34], [5.077, 5.261, 13.917], [0.171, 6.255, 15.595], [3.812, 2.853, 16.53], [6.257, 4.391, 10.792], [9.785, 7.312, 17.688], [5.926, 2.903, 19.994], [2.156, 8.756, 18.966]]}, "notes_on_the_results": {"known_limit": "Where our DFT code holds a lanthanide's 4f shell in the core, it uses pslibrary's PAW files with an added f projector. That projector was set by agreement with VASP, so a repeat in VASP isn't wholly independent. "}, "run_times": ["melt and quench of 2 cells with the learned potential PET-MAD, 64 runs (164 atoms): 2,496 to 7,906 s each on 4 vCPUs (AMD EPYC, Intel Xeon).", "r²SCAN relaxation in our DFT code, 128 runs (164 atoms): 144 to 1,318 s each on 16 vCPUs (AMD EPYC, Intel Xeon).", "HSE06 single point in our DFT code, 4 runs (164 atoms): 440 to 667 s each on 16 vCPUs (AMD EPYC)."]}